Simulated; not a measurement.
{"formula": "Ag5In2F12", "space_group": "C2/m", "property": "lattice thermal conductivity", "of": {"temperature_K": 300}, "method": {"name": "harmonic phonons by finite displacements in r²SCAN", "program": "Our DFT code for the forces and phonopy 4.13 for the interpolation, with our own scripts for the force constants and sums", "known_error": "In our tests of r²SCAN, 11 of 136 crystals with a measured structure had an imaginary mode, and in 7 crystals whose lowest mode was at 20i to 73i cm⁻¹, VASP's lay within 9 cm⁻¹ of it."}, "notes": ["Its magnetic state has less symmetry than its space group, as has any distortion that comes with it, which can split modes, and where it makes two kinds of one named point, the softer is listed.", "Wavevectors q are in the reciprocal axes of the conventional cell.", "The remaining notes are on the crystal's structure and ground state.", "r²SCAN can choose the wrong magnetic order, or give one to a crystal that really has none."], "caution": "The crystal's structure or ground state is in some doubt; see the notes after the results.", "values": {"conductivity_W_per_m_K": null}, "structure": {"cell": {"a": 10.137, "b": 6.574, "c": 8.71, "beta": 91.14}, "sites": [["Ag", "2a", 0, 0, 0], ["Ag", "4i", 0.3254, 0, 0.1218], ["Ag", "4i", 0.2513, 0, 0.8105], ["In", "4h", 0, 0.2463, 0.5], ["F", "4i", 0.1087, 0, 0.4132], ["F", "4i", 0.395, 0, 0.5866], ["F", "8j", 0.1281, 0.2361, 0.0799], ["F", "8j", 0.117, 0.2467, 0.6931]], "relaxed_in": "r²SCAN", "starting_structure": "a calculated one from the Alexandria database"}, "ground_state": {"method": "r²SCAN", "program": "our DFT code", "energy_above_hull_meV_per_atom": 61, "magnetic_order": "antiferromagnetic"}, "notes_on_the_results": {"notes": ["No conductivity was calculated, since the Boltzmann equation needs every phonon to be real.", "There are imaginary modes at 2 of the 8 wavevectors that were calculated. The lowest calculated mode is 19i cm⁻¹ at q = (1, 0, 1/2). It has 72% of its kinetic energy on Ag and 25% on F. So the crystal would probably distort at 0 K, unless zero-point motion prevents it. Heat can make such a structure stable, which harmonic phonons can't show.", "The remaining notes are on the crystal's structure and ground state.", "The crystal's relaxation moved far from the starting structure.", "Without a U, the gap in r²SCAN of a compound with moments on an open d shell can be several times too narrow."]}, "run_times": {"this_property": ["Our DFT code, r²SCAN single point, 271 runs (spin-polarised): from 1.9 min (38 atoms, 128 k-points) to 10 min (76 atoms, 4×4×4 k-mesh) on 16 vCPUs, summing to 27 h.", "Our DFT code, PBEsol+U single point, 3 runs (38 atoms, spin-polarised): from 18 s (24 k-points) to 62 s (72 k-points) on 16 vCPUs (AMD EPYC), summing to 1.7 min.", "Our DFT code, PBEsol+U search for the lowest filling of the orbitals (38 atoms, 8 k-points, spin-polarised, light settings): 42 s on 4 vCPUs (AMD EPYC).", "Our DFT code, PBEsol+U relaxation, 2 runs (38 atoms, spin-polarised): 38 s (36 k-points, 2 steps) and 2.1 min (45 k-points, 10 steps) on 16 vCPUs (AMD EPYC).", "Our DFT code, PBEsol+U single point with band energies, 2 runs (38 atoms, 72 k-points, spin-polarised): 71 s (bands at 38 k-points) and 88 s (bands at 82 k-points) on 16 vCPUs (AMD EPYC).", "Our DFT code, PBEsol+U DFPT permittivity and Born charges with their ground state (38 atoms, 45 k-points, further k-points of its own for the field's response, spin-polarised): 8.1 min on 16 vCPUs (AMD EPYC).", "phonopy, phonon spectrum and thermal properties from given force constants (19 atoms): 9 s on 4 vCPUs (AMD EPYC).", "phonopy, phonon density of states from given force constants (19 atoms): 4 s on 4 vCPUs (AMD EPYC).", "Together these used 432 vCPU-hours."]}}